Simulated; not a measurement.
{"reaction": "[TiOCl₂(H₂O)₃] + Cl⁻ + H⁺ ⇌ [TiCl₃(OH)(H₂O)₂] + H₂O", "what": "Exchange of hydroxide, oxide or water for Cl⁻, and a proton, to give Ti(IV) with 3 × chloride, at a net charge of 0", "ligand": {"name": "chloride", "as_a_neutral_molecule": "HCl", "SMILES_without_its_movable_protons,_and_with_its_donors_numbered": "[Cl-:1]"}, "about": "An equilibrium in water at 25 °C and infinite dilution, of the sort that decides what wet etches, cleans and polishes dissolve and keep in solution. A complex here has one central atom, and is given in its lowest form found, with whatever number of bound waters that has. Ions and ligands are crossed to fill series, so many of these species would really precipitate, polymerise or react further, or form too slowly to be seen, and none of that is considered.", "series": ["Exchange of hydroxide, oxide or water for Cl⁻, and a proton, to give M(IV) with 3 × chloride, at a net charge of 0", "Exchange of hydroxide, oxide or water for L, with a charge of −1, and a proton, to give Ti(IV) with 3 × L, at a net charge of 0", "Exchange of hydroxide, oxide or water for Cl⁻, and a proton, to give Ti(IV) with n × chloride, at a net charge of 0", "Exchange of hydroxide, oxide or water for Cl⁻, and a proton, to give Ti(IV) with 3 × chloride, at a net charge of q"], "method": {"solvent": "There are two models of the water, both inside a continuum. The fuller one gives each solute 12 explicit outer waters, beyond any that are bound to its centre. The other has no outer waters. The continuum has no hydrogen bonds, and hydrates small or highly charged ions too weakly, so without outer waters a reaction that neutralises charge is often too favourable by many powers of ten.", "structures": "The learned potential OrbMol-v2, with a cheap continuum and corrections from DFT, searched the number of bound waters, the donors, the protons' places, the shape and the conformation. The lowest forms were then relaxed in B3LYP-D4 by PySCF, in C-PCM water with SMD's radii, with def2-SVP on H to F, def2-TZVP on heavier atoms (less the main groups' f functions), and diffuse functions on N, chalcogens and halogens. They were ranked by their free energy in ωB97M-V, the main method, less 8 kJ/mol for each bound water, which is our estimate of its gain from outer waters. The lowest was given outer waters, as were any close second and any likely form with one or two more bound waters, which may last only among outer ones. The lowest of those was then taken, by that method and the potential's vibrations, or by DFT's own where those were in doubt. It's used in every method. The model with no outer waters uses the form from which that cluster was begun, which needn't be its own lowest. Except under its clusters, a species is described below as it is with no outer waters.", "outer_waters": "The learned potential searched about 250 arrangements of the outer waters on that form, and B3LYP-D4 relaxed the whole of the likeliest cluster in which the solute keeps its protons and ligands. Its vibrations are from one-sided differences of DFT's forces, less the potential's estimate of their anharmonic error. A solute X has the chemical potential of X(H₂O)₁₂, less that of (H₂O)₁₂ at a twelfth of the liquid's concentration. One minimum so stands for the liquid's many arrangements. Bound waters may come off as it relaxes, which leaves more than 12 outer ones, and those further ones are subtracted at water's own chemical potential. The solute's conformation isn't searched again among the waters, so it may keep an inner hydrogen bond that they would really open. A free ligand, or an ion with only water's ligands, usually has the mean of two or three independent searches. Any CCSD(T) value with outer waters is ωB97M-V's, plus what CCSD(T) changes in the reaction without them, in which each proton is for this counted as H₃O⁺ less H₂O. There is none if a species has another form among the waters.", "free_energies": "All methods share the terms for nuclear motion: a rigid rotor with B3LYP-D4's unscaled harmonic vibrations, from differences of its forces, with Grimme's free-rotor entropy for modes under about 100 cm⁻¹. Small imaginary wavenumbers, which waters' nearly free turns often give, count as real. The terms include the spin's multiplicity and the symmetry number, which for a complex and its clusters is that of its donors on the nearest ideal polyhedron, halved if it's chiral and its ligand isn't. A linear complex has the whole molecule's, if that is larger. Other forms, conformers and orbital degeneracy aren't counted. Solutes are at 1 mol/L, and water is the pure liquid.", "stand_ins": "So it searched again, with a closed-shell element standing in for the centre, for the outer waters of [TiOCl₂(H₂O)₃], and for the outer waters of [TiCl₃(OH)(H₂O)₂]. DFT relaxed both results with the real element, and the second was taken if it was clearly lower or a new form.", "energies": "Final energies are single points by PySCF, in the def2-TZVPD basis with density fitting, in SMD's continuum of water at 25 °C, with SMD18's radii for Br and I and at least 2 Å for each metal. Elements past Kr have def2's scalar-relativistic core potentials, and there is no other relativity, no spin–orbit coupling and no counterpoise correction. The second continuum is C-PCM, with 1.2 times the van der Waals radii (1.32 Å for H, and at least 2.4 Å for metals) and no surface tensions. The values in a vacuum are on the same structures. There most ions with two or more negative charges don't bind their last electrons, which only the basis holds in. CCSD(T) is a composite estimate of its basis limit in a vacuum, with ωB97M-V's solvation energy added: Hartree–Fock in quadruple zeta, MP2's correlation extrapolated from triple and quadruple zeta (both by PySCF), and Psi4's DLPNO-CCSD(T) less its local MP2 in triple zeta, with its normal cut-offs, but for a tight one on pairs and looser ones on triples. The bases are jun-cc-pV(n+d)Z for H, B to F and Al to Cl, cc-pwCVnZ for the d block, and aug-cc-pwCVnZ less its highest diffuse shell for the heavier p block, with core potentials from Cu on. The d block's outer cores and the heavier p block's d shells are correlated, and other cores are frozen. On 14 small reactions of ours, the local approximation was 0.014 eV (0.6% of their mean size) from canonical CCSD(T) on average, and at most 0.04 eV (3%), and bound every complex a little too weakly. The local approximation can err more for a metal's oxo ions than for other species. On seven such reactions it was within 0.04 eV of canonical CCSD(T) for four, and off by 1.0, 2.2 and 2.3 powers of ten for the rest, the last being for HMnO₄'s pKa with no outer waters, which it puts at −2.0 against the canonical −4.3 (about 50% off).", "water": "With outer waters, a water molecule's chemical potential is the step from (H₂O)₁₂ to (H₂O)₁₃, by the means of about 16 searches of each. Without them, it's that of one molecule in the continuum, at 55.34 mol/L.", "protons": "With outer waters, the proton's chemical potential is calculated, as the step from (H₂O)₁₂ to H⁺(H₂O)₁₂. Without them it isn't calculated: its hydration free energy is −1112.5 kJ/mol, which Tissandier and colleagues derived from measurements (as given by Kelly, Cramer and Truhlar, J. Phys. Chem. B 111, 408).", "properties": "Charges, spins and Wiberg's bond orders are of ωB97M-V's orbitals in SMD, in intrinsic atomic orbitals that are built on the free atoms' Hartree–Fock orbitals. The frontier levels are that calculation's too, where the lowest empty one is often a diffuse state, and the dipole is about the centre of mass.", "tests": "Of 464 species that were searched again with twice the starts, 13 came out over 14 kJ/mol lower with outer waters, which is 2.5 powers of ten in a constant, and 13 as much higher. The largest fall was 25 kJ/mol. Of 925 searches of outer waters on ions that had several, 1 ended over 25 kJ/mol above their middle one, or the lower of two. Such a stray is left out, but wouldn't be noticed in a complex with a ligand, which nearly always has only one. In 189 reactions with no outer waters, ωB97M-V/def2-QZVPPD was 2.9 kJ/mol from the main method on average (4.2% of their free energies' mean size). In 189 reactions with no outer waters, ωB97M-V by Psi4 was 0.9 kJ/mol from the main method on average (1.3% of their free energies' mean size).", "runs": "The runs below include those on rival forms, whose warnings needn't apply to the forms that are used."}, "doubts": ["Some of these results are doubtful; see the notes after them."], "results": [{"model": "with 12 outer waters", "equation": "[TiOCl₂(H₂O)₃] + Cl⁻ + H⁺ ⇌ [TiCl₃(OH)(H₂O)₂] + H₂O", "known_error": "We found too few measured constants of this sort to check it. As a rough guide, this is the check of our binding constants. Against 553 binding constants that were measured, or follow from measured constants, ωB97M-V's values with 12 outer waters were 2.5 powers of ten off on average (50% of their mean size), with a mean error of +1.8.", "scatter": "Independent searches of one solute's outer waters scatter by about 6 kJ/mol, which here is a standard deviation of about 1.5 in the value.", "log₁₀ K of exchange": {"ωB97M-V": -3.2, "PBE0-D3(BJ)": -3.4, "r²SCAN-D4": -3.3}}, {"model": "with no outer waters", "equation": "[TiOCl₂(H₂O)₃] + Cl⁻ + H⁺ ⇌ [TiCl₃(OH)(H₂O)₂] + H₂O", "known_error": "We found too few measured constants of this sort to check it. As a rough guide, this is the check of our binding constants. Against 553 binding constants that were measured, or follow from measured constants, ωB97M-V's values with no outer waters were 9.3 powers of ten off on average (185% of their mean size), with a mean error of +9.3.", "log₁₀ K of exchange": {"ωB97M-V": 1.4, "PBE0-D3(BJ)": 6.2, "r²SCAN-D4": 5.8, "LC-ωPBE-D3(BJ)": 3.6}, "in_another_continuum": {"ωB97M-V in C-PCM": -1.4}}], "free_energy's_parts_kJ_per_mol": {"ωB97M-V energy in a vacuum": -1486.5, "ωB97M-V SMD solvation": 327.1, "the protons' cited hydration": 1112.5, "B3LYP-D4 nuclear motion, with spin and symmetry": 38.9, "total with no outer waters": -8.0, "ωB97M-V change to the model with outer waters": 26.4, "total with 12 outer waters": 18.4}, "species": [{"species": "[TiOCl₂(H₂O)₃]", "spin": "singlet", "coordination_number": 6, "shape": "distorted octahedral", "opposite_each_other": ["Cl and H₂O", "Cl and H₂O", "H₂O and O"], "bonds_to_the_centre": [{"donor": "Cl", "B3LYP-D4_lengths_Å": [2.342, 2.349], "ωB97M-V_bond_orders": [0.72, 0.7]}, {"donor": "O", "B3LYP-D4_lengths_Å": [1.631], "ωB97M-V_bond_orders": [2.0]}, {"donor": "H₂O", "B3LYP-D4_lengths_Å": [2.137, 2.198, 2.506], "ωB97M-V_bond_orders": [0.33, 0.28, 0.13]}], "ωB97M-V_charges_e": {"Ti": 1.22, "Cl, on average": -0.53, "H₂O, on average": 0.15, "O": -0.61}, "most_positive_proton": {"on": "O", "ωB97M-V_charge_e": 0.446, "B3LYP-D4_bond_length_Å": 0.971}, "ωB97M-V_levels_eV": {"highest filled": -10.181, "lowest empty": 0.078}, "ωB97M-V_dipole_D": 17.08, "ωB97M-V_SMD_solvation_energy_kJ_per_mol": -198.2, "CCSD_T1_diagnostic": 0.0231, "B3LYP-D4_zero_point_energy_kJ_per_mol": 208.1, "symmetry_number": 1, "searched": {"relaxations by the learned potential": 264, "constitutions ranked by DFT": 22, "forms that DFT began to relax": 7}, "other_forms": [{"form": "[TiCl₂(OH)₂(H₂O)₂]", "spin": "singlet", "shape": "octahedral", "donors": {"Cl": 2, "H₂O": 2, "OH": 2}, "free_energy_above_it_with_no_outer_waters_kJ_per_mol": {"ωB97M-V": -2.1, "PBE0-D3(BJ)": -6.7, "r²SCAN-D4": -11.1, "LC-ωPBE-D3(BJ)": 2.2}}, {"form": "[TiOCl₂(H₂O)₂]", "spin": "singlet", "shape": "square pyramidal", "donors": {"Cl": 2, "H₂O": 2, "O": 1}, "free_energy_above_it_with_no_outer_waters_kJ_per_mol": {"ωB97M-V": 5.2, "PBE0-D3(BJ)": 0.3, "r²SCAN-D4": 4.8, "LC-ωPBE-D3(BJ)": 1.3}}], "forms_compared_with_outer_waters": {"about": "Each is from its own search, and as DFT left it. Their free energies are by ωB97M-V and the learned potential's vibrations, and are unsure by about 10 kJ/mol. ", "forms": [{"form": "[TiOCl₂(H₂O)₃]", "spin": "singlet", "shape": "octahedral", "donors": {"Cl": 2, "H₂O": 3, "O": 1}, "free_energy_kJ_per_mol": 0}, {"form": "[TiCl₂(OH)₂(H₂O)₂]", "spin": "singlet", "shape": "octahedral", "donors": {"Cl": 2, "H₂O": 2, "OH": 2}, "free_energy_kJ_per_mol": 11}]}, "its_clusters_with_outer_waters": [{"hydrogen_bonds_given_to_the_outer_waters": 6, "hydrogen_bonds_taken_from_them": 5, "ωB97M-V_charge_on_them_e": 0.23, "B3LYP-D4_bonds_to_the_centre_Å": {"Cl": [2.398, 2.432], "O": [1.637], "H₂O": [2.072, 2.084, 2.543]}, "ωB97M-V_chemical_potential_less_that_with_no_outer_waters_kJ_per_mol": -17.6}]}, {"species": "Cl⁻", "spin": "singlet", "ωB97M-V_most_negative_donor's_charge_e": -1.0, "ωB97M-V_levels_eV": {"highest filled": -8.9, "lowest empty": 2.17}, "ωB97M-V_dipole_D": 0.0, "ωB97M-V_SMD_solvation_energy_kJ_per_mol": -269.7, "CCSD_T1_diagnostic": 0.0066, "B3LYP-D4_zero_point_energy_kJ_per_mol": 0.0, "symmetry_number": 1, "its_clusters_with_outer_waters": [{"hydrogen_bonds_given_to_the_outer_waters": 0, "hydrogen_bonds_taken_from_them": 4, "ωB97M-V_charge_on_them_e": -0.25, "ωB97M-V_chemical_potential_less_that_with_no_outer_waters_kJ_per_mol": -32.2}, {"hydrogen_bonds_given_to_the_outer_waters": 0, "hydrogen_bonds_taken_from_them": 4, "ωB97M-V_charge_on_them_e": -0.27, "ωB97M-V_chemical_potential_less_that_with_no_outer_waters_kJ_per_mol": -30.5}, {"hydrogen_bonds_given_to_the_outer_waters": 0, "hydrogen_bonds_taken_from_them": 4, "ωB97M-V_charge_on_them_e": -0.26, "ωB97M-V_chemical_potential_less_that_with_no_outer_waters_kJ_per_mol": -31.9}]}, {"species": "[TiCl₃(OH)(H₂O)₂]", "spin": "singlet", "coordination_number": 6, "shape": "distorted octahedral", "opposite_each_other": ["Cl and Cl", "Cl and H₂O", "H₂O and OH"], "bonds_to_the_centre": [{"donor": "Cl", "B3LYP-D4_lengths_Å": [2.271, 2.34, 2.34], "ωB97M-V_bond_orders": [0.93, 0.74, 0.74]}, {"donor": "OH", "B3LYP-D4_lengths_Å": [1.772], "ωB97M-V_bond_orders": [1.22]}, {"donor": "H₂O", "B3LYP-D4_lengths_Å": [2.198, 2.205], "ωB97M-V_bond_orders": [0.29, 0.28]}], "ωB97M-V_charges_e": {"Ti": 1.21, "Cl, on average": -0.45, "H₂O, on average": 0.17, "OH": -0.21}, "most_positive_proton": {"on": "O", "ωB97M-V_charge_e": 0.436, "B3LYP-D4_bond_length_Å": 0.972}, "ωB97M-V_levels_eV": {"highest filled": -10.396, "lowest empty": -1.041}, "ωB97M-V_dipole_D": 11.37, "ωB97M-V_SMD_solvation_energy_kJ_per_mol": -110.0, "CCSD_T1_diagnostic": 0.0234, "B3LYP-D4_zero_point_energy_kJ_per_mol": 171.1, "symmetry_number": 1, "searched": {"relaxations by the learned potential": 352, "constitutions ranked by DFT": 17, "forms that DFT began to relax": 9}, "other_forms": [{"form": "[TiCl₃(OH)(H₂O)]", "spin": "singlet", "shape": "trigonal bipyramidal", "donors": {"Cl": 3, "H₂O": 1, "OH": 1}, "free_energy_above_it_with_no_outer_waters_kJ_per_mol": {"ωB97M-V": 23.4, "PBE0-D3(BJ)": 17.4, "r²SCAN-D4": 20.8, "LC-ωPBE-D3(BJ)": 21.3}}], "B3LYP-D4_harmonic_wavenumbers_cm⁻¹": "76 97 100 115 147 171 180 191 198 212 216 248 253 279 318 333 335 367 386 439 588 629 733 1563 1568 3729 3736 3771 3806 3815", "B3LYP-D4_atoms_Å": "Ti 0.000 0.000 0.000; Cl 2.243 0.283 0.214; Cl -0.600 1.227 1.900; Cl 0.034 -0.663 -2.244; O -0.213 1.977 -0.935; O -0.139 -1.616 0.714; O -2.182 -0.044 -0.312; H -0.468 2.037 -1.871; H -0.700 2.676 -0.468; H -0.877 -2.229 0.868; H -2.498 -0.016 -1.231; H -2.711 0.610 0.176", "its_clusters_with_outer_waters": [{"hydrogen_bonds_given_to_the_outer_waters": 5, "hydrogen_bonds_taken_from_them": 4, "ωB97M-V_charge_on_them_e": 0.32, "B3LYP-D4_bonds_to_the_centre_Å": {"Cl": [2.349, 2.387, 2.437], "OH": [1.744], "H₂O": [2.036, 2.123]}, "ωB97M-V_chemical_potential_less_that_with_no_outer_waters_kJ_per_mol": -24.7}], "the_first_cluster's_B3LYP-D4_atoms_Å": "Ti 0.000 0.000 0.000; Cl 2.251 -0.366 0.562; Cl -0.452 0.883 2.226; Cl 0.508 -0.366 -2.303; O 0.336 2.061 -0.385; O -0.667 -1.566 0.381; O -1.879 0.543 -0.568; H 0.599 2.390 -1.281; H -0.254 2.747 0.030; H -1.613 -1.898 0.615; H -2.586 -0.112 -0.807; H -2.173 1.439 -0.887; O -1.317 3.866 0.761; H -0.722 4.576 1.125; H -1.643 3.388 1.540; O -3.742 0.200 2.080; H -4.179 0.634 1.312; H -2.835 0.557 2.088; O 1.909 3.278 2.486; H 1.301 2.544 2.286; H 2.608 3.249 1.786; O -2.920 2.904 -1.208; H -2.401 3.477 -0.598; H -2.824 3.283 -2.095; O 3.924 3.429 0.626; H 3.808 2.879 -0.189; H 3.956 4.344 0.307; O -3.929 -0.974 -1.443; H -3.593 -0.830 -2.358; H -4.521 -0.223 -1.221; O 0.476 5.523 1.894; H 0.995 6.052 1.270; H 1.058 4.753 2.131; O -4.984 1.305 -0.221; H -5.858 1.719 -0.159; H -4.384 1.995 -0.582; O -3.092 -2.220 0.905; H -3.467 -2.025 0.020; H -3.366 -1.426 1.431; O -2.482 -0.573 -3.757; H -2.654 0.261 -4.221; H -1.610 -0.444 -3.335; O 1.270 2.923 -2.766; H 0.907 2.484 -3.552; H 1.252 3.873 -2.964; O 3.564 1.796 -1.560; H 2.809 2.181 -2.054; H 3.179 1.041 -1.078"}], "notes_on_the_results": {"doubts": ["[TiOCl₂(H₂O)₃]: It has an imaginary wavenumber of 154i cm⁻¹, which was counted as real, so it may not be a minimum."]}, "run_times": ["a search by a learned potential (OrbMol-v2, with a cheap continuum), with single points by B3LYP-D4 in C-PCM water in PySCF, 3 runs (3 to 16 atoms): 18 to 237 s each on 8 vCPUs (AMD EPYC).", "relaxation of the likeliest forms by B3LYP-D4 in C-PCM water, in PySCF, 4 runs (12 to 13 atoms): 59 to 522 s each on 8 vCPUs (AMD EPYC).", "a search by a learned potential (OrbMol-v2, with a cheap continuum), with single points and forces by B3LYP-D4 in C-PCM water in PySCF, 2 runs (15 to 16 atoms): 159 to 296 s each on 8 vCPUs (AMD EPYC).", "relaxation of the likeliest forms by B3LYP-D4 in C-PCM water, in PySCF (3 atoms): 17 s on 4 vCPUs (AMD EPYC).", "vibrations by B3LYP-D4 in C-PCM water, in PySCF, 3 runs (3 to 10 atoms): 5 to 251 s each on 4 vCPUs (AMD EPYC).", "def2-TZVPD single points in PySCF, in four functionals in SMD water, and in ωB97M-V also in C-PCM and a vacuum, 12 runs (1 to 13 atoms): 9 to 324 s each on 4 vCPUs (AMD EPYC).", "vibrations by B3LYP-D4 in C-PCM water, in PySCF, 4 runs (12 to 13 atoms): 173 to 191 s each on 16 vCPUs (AMD EPYC, Intel Xeon).", "a search for forms with more bound waters by a learned potential (OrbMol-v2, with a cheap continuum), with single points by B3LYP-D4 in C-PCM water in PySCF, 2 runs (15 to 16 atoms): 44 to 47 s each on 8 vCPUs (AMD EPYC).", "a search of outer waters by a learned potential (OrbMol-v2, with a cheap continuum), 6 runs (37 to 49 atoms): 419 to 1,095 s each on 32 vCPUs (AMD EPYC, Intel Xeon).", "relaxation with outer waters by B3LYP-D4 in C-PCM water, in PySCF, 9 runs (37 to 49 atoms): 310 to 1,210 s each on 16 vCPUs (AMD EPYC, Intel Xeon).", "a search of outer waters by a learned potential (OrbMol-v2, with a cheap continuum), with a closed-shell stand-in for the centre, 3 runs (48 to 49 atoms): 570 to 1,462 s each on 32 vCPUs (AMD EPYC, Intel Xeon).", "def2-TZVPD single points in PySCF, in three functionals in SMD water, 3 runs (48 to 49 atoms): 1,052 to 1,476 s each on 16 vCPUs (AMD EPYC, Intel Xeon).", "vibrations with outer waters by B3LYP-D4 in C-PCM water, in PySCF, 7 runs (37 to 49 atoms): 642 to 1,846 s each on 32 vCPUs (AMD EPYC, Intel Xeon).", "single point by B3LYP-D4 in C-PCM water, in PySCF (1 atoms): 11 s on 4 vCPUs (AMD EPYC).", "def2-TZVPD single points in PySCF, in three functionals in SMD water, 3 runs (37 atoms): 535 to 639 s each on 8 vCPUs (AMD EPYC, Intel Xeon)."]}